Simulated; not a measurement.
{"film": "amorphous InGaZnO₄ (cooled at 270 K/ps)", "defect": "none", "method": "Plane-wave PAW DFT in VASP 6.6.1, with the potentials In_d, Ga_d_GW, Zn, O and H, at 450 eV, in a periodic amorphous cell of about 72 metal atoms, made self-consistent at the one k-point (¼, ¼, ¼). Each run begins with a rough one in PBEsol, which in a charged cell gives a BRMIX warning, as it starts from neutral atoms. Every run is a single point at a structure that r²SCAN relaxed in our DFT code, in a cell that a learned potential had quenched. r²SCAN and LAK are meta-GGAs, and HSE06 is a screened hybrid. A shift is a core electron's binding energy, as XPS sees it, less its element's mean in the perfect cell. An initial-state shift has no hole, and is that of the depth of r²SCAN's 1s level, for the metals too. A shift with the hole comes from the cost in total energy of taking an electron from one atom's O 1s, In 3d, Ga 2p or Zn 2p shell and out of the cell, while the valence electrons relax, without spin, and the atoms and the other core electrons are held. That cost less the 1s level's depth is set against its mean over eight O, or two atoms of that metal, drawn at random from the perfect cell, and the difference is added to the initial-state shift. So a cell's drawn atoms of one element have the same mean shift in every method, and the methods' agreement on the metals is partly by construction. The crystals were relaxed in r²SCAN in VASP, and then run likewise. In, Ga and Zn count as bonded to O within 2.65, 2.35 and 2.5 Å, and to H within 2.45, 2.2 and 2.25, and H to O within 1.3.", "film's_making": "The film is modelled by 8 cubic, periodic and stoichiometric cells of 168 atoms, with no surface and no hydrogen of their own. A learned potential cooled each from a melt, at 270 K/ps from 1,900 to 700 K, at no pressure. r²SCAN relaxed the cells to zero pressure, though a cube keeps a shear stress of about 1 GPa, and aged them: it put a vacancy (neutral, and +2) or a proton at each O, or a hydride beside each metal atom, relaxed, undid that and relaxed again, and kept any form that was over 0.04 eV lower with no O–O or metal–metal bond. A wider search can still find lower ones. A sputtered or ALD film isn't made so, and its structure may differ.", "known_errors": "An initial-state shift can have the wrong sign beside a defect: in our first 450 or so defects, r²SCAN's hole added 0.4 to 1.0 eV at a hydroxyl, and took 0.3 to 1.0 eV from a metal with trapped electrons, 0.2 ± 0.1 from a hydride's metal and 0.1 ± 0.2 from an O beside a vacancy. Beside a charged defect that was alone, with no free carriers, the shifts would be roughly 0.2 eV higher for each positive charge and lower for each negative one, which can be 100% of them, and that isn't added. The few drawn atoms leave the zero of the shifts with a hole unsure by about 0.04 eV, or 8% of a shift of 0.5 eV. In five defects' cells, a cutoff of 600 eV or four k-points moved r²SCAN's shifts by at most 0.01 eV, or 2% of their mean size. Between gases, such shifts were within about 5% of those of PySCF with all electrons, though each metal had only two or three gases. No larger cell was tried, and no second code has repeated a film.", "lab_check": "Against hydroxyls' measured O 1s shifts in eight crystalline hydroxides and oxyhydroxides, r²SCAN's were 14% (0.16 eV) off on average, mostly too small, which passes our bar of 25%. LAK's and HSE06's were 12% off. In amorphous InGaZnO₄, ZnGa₂O₄ and ZnAl₂O₄, seven separations of O 1s from a metal's line, less the same in that metal's own oxide, were 92% (0.23 eV) off in r²SCAN, which misses that bar, though the sources themselves scatter by 0.1 to 0.3 eV. The shifts of metal–metal bonds in GaSe and InSe had the right sign and were 33% too small, but are too few for a test. No shift at a vacancy or a hydride was checked.", "series": "XPS shifts: perfect cells of amorphous InGaZnO₄ (cooled at 270 K/ps)", "cell": {"name": "cell 8", "atoms": "In24 Ga24 Zn24 O96", "side_Å": 12.96, "film's_density_g/cm³": 5.75}, "atoms": [{"line": "In 3d of atom 0", "neighbours": "O at 2.17, 2.17, 2.17, 2.26, 2.28 and 2.32 Å; nearest metal Zn at 3.19 Å", "initial-state_shift_in_r²SCAN_eV": -0.01, "shift_with_the_hole_eV": {"r²SCAN": -0.02, "LAK": -0.02, "HSE06": -0.05}}, {"line": "In 3d of atom 17", "neighbours": "O at 2.08, 2.09, 2.14, 2.17 and 2.24 Å; nearest metal Ga at 3.04 Å", "initial-state_shift_in_r²SCAN_eV": 0.54, "shift_with_the_hole_eV": {"r²SCAN": 0.55, "LAK": 0.55, "HSE06": 0.58}}, {"line": "Ga 2p of atom 36", "neighbours": "O at 1.82, 1.86, 1.88 and 1.90 Å; nearest metal Zn at 3.09 Å", "initial-state_shift_in_r²SCAN_eV": 0.07, "shift_with_the_hole_eV": {"r²SCAN": 0.07, "LAK": 0.05, "HSE06": 0.08}}, {"line": "Ga 2p of atom 45", "neighbours": "O at 1.87, 1.92, 1.93, 1.94 and 2.01 Å; nearest metal Ga at 2.79 Å", "initial-state_shift_in_r²SCAN_eV": -0.29, "shift_with_the_hole_eV": {"r²SCAN": -0.29, "LAK": -0.27, "HSE06": -0.3}}, {"line": "Zn 2p of atom 53", "neighbours": "O at 1.86, 1.87, 1.94 and 2.34 Å; nearest metal In at 3.03 Å", "initial-state_shift_in_r²SCAN_eV": -0.05, "shift_with_the_hole_eV": {"r²SCAN": -0.12, "LAK": -0.16, "HSE06": -0.1}}, {"line": "Zn 2p of atom 65", "neighbours": "O at 1.94, 2.02, 2.05, 2.15 and 2.19 Å; nearest metal Ga at 2.75 Å", "initial-state_shift_in_r²SCAN_eV": -0.31, "shift_with_the_hole_eV": {"r²SCAN": -0.24, "LAK": -0.2, "HSE06": -0.26}}, {"line": "O 1s of atom 78", "neighbours_(and_how_many_O_each_metal_has)": "Ga at 1.84 Å (4 O), In at 2.10 Å (5 O), In at 2.13 Å (6 O)", "initial-state_shift_in_r²SCAN_eV": 0.14, "shift_with_the_hole_eV": {"r²SCAN": 0.27, "LAK": 0.28, "HSE06": 0.29}}, {"line": "O 1s of atom 82", "neighbours_(and_how_many_O_each_metal_has)": "In at 2.03 Å (5 O), In at 2.15 Å (5 O), In at 2.28 Å (6 O)", "initial-state_shift_in_r²SCAN_eV": -0.04, "shift_with_the_hole_eV": {"r²SCAN": -0.2, "LAK": -0.19, "HSE06": -0.21}}, {"line": "O 1s of atom 86", "neighbours_(and_how_many_O_each_metal_has)": "Ga at 1.90 Å (4 O), Zn at 1.97 Å (4 O), In at 2.24 Å (5 O), In at 2.28 Å (6 O)", "initial-state_shift_in_r²SCAN_eV": 0.66, "shift_with_the_hole_eV": {"r²SCAN": 0.71, "LAK": 0.71, "HSE06": 0.71}}, {"line": "O 1s of atom 97", "neighbours_(and_how_many_O_each_metal_has)": "Zn at 2.05 Å (4 O), In at 2.13 Å (5 O), In at 2.14 Å (5 O), In at 2.24 Å (5 O)", "initial-state_shift_in_r²SCAN_eV": 0.86, "shift_with_the_hole_eV": {"r²SCAN": 0.75, "LAK": 0.77, "HSE06": 0.79}}, {"line": "O 1s of atom 108", "neighbours_(and_how_many_O_each_metal_has)": "Ga at 1.89 Å (4 O), Zn at 1.99 Å (4 O), Zn at 2.02 Å (4 O), Ga at 2.08 Å (5 O)", "initial-state_shift_in_r²SCAN_eV": 0.24, "shift_with_the_hole_eV": {"r²SCAN": 0.44, "LAK": 0.4, "HSE06": 0.4}}, {"line": "O 1s of atom 120", "neighbours_(and_how_many_O_each_metal_has)": "In at 2.18 Å (5 O), In at 2.22 Å (5 O), In at 2.26 Å (6 O), In at 2.27 Å (5 O)", "initial-state_shift_in_r²SCAN_eV": -0.13, "shift_with_the_hole_eV": {"r²SCAN": -0.29, "LAK": -0.28, "HSE06": -0.3}}, {"line": "O 1s of atom 137", "neighbours_(and_how_many_O_each_metal_has)": "Zn at 2.01 Å (4 O), Zn at 2.06 Å (4 O), In at 2.21 Å (5 O), In at 2.22 Å (5 O)", "initial-state_shift_in_r²SCAN_eV": 0.47, "shift_with_the_hole_eV": {"r²SCAN": 0.31, "LAK": 0.31, "HSE06": 0.3}}, {"line": "O 1s of atom 159", "neighbours_(and_how_many_O_each_metal_has)": "Ga at 1.86 Å (4 O), Ga at 1.90 Å (4 O), Zn at 2.10 Å (4 O)", "initial-state_shift_in_r²SCAN_eV": 0.58, "shift_with_the_hole_eV": {"r²SCAN": 0.78, "LAK": 0.78, "HSE06": 0.78}}], "initial-state_shifts_of_all_its_atoms_in_r²SCAN_eV": {"In": {"atoms": 24, "standard_deviation": 0.28, "least": -0.72, "most": 0.54, "mean_by_neighbours,_where_three_or_more_have_them": {"the 15 with 5 O": 0.1, "the 9 with 6 O": -0.16}}, "Ga": {"atoms": 24, "standard_deviation": 0.3, "least": -0.52, "most": 0.68, "mean_by_neighbours,_where_three_or_more_have_them": {"the 17 with 4 O": 0.05, "the 6 with 5 O": -0.06}}, "Zn": {"atoms": 24, "standard_deviation": 0.29, "least": -0.72, "most": 0.54, "mean_by_neighbours,_where_three_or_more_have_them": {"the 19 with 4 O": 0.02, "the 4 with 5 O": -0.17}}, "O": {"atoms": 96, "standard_deviation": 0.38, "least": -0.75, "most": 0.92, "mean_by_neighbours,_where_three_or_more_have_them": {"the 9 with Ga2Zn": -0.03, "the 4 with Ga2Zn2": 0.24, "the 3 with GaZn2": -0.16, "the 4 with GaZn3": 0.09, "the 6 with In2Ga": -0.16, "the 14 with In2GaZn": 0.17, "the 8 with In2Zn": -0.31, "the 3 with In2Zn2": -0.04, "the 3 with In3Ga": 0.33, "the 3 with In4": -0.12, "the 11 with InGa2": 0.01, "the 14 with InGaZn": -0.25, "the 4 with InGaZn2": 0.35, "the 3 with InZn3": 0.02}}}, "mean_binding_energy_of_O_1s_less_a_metal_line's,_less_the_same_in_its_crystalline_oxide_eV": {"In 3d, against In₂O₃": {"r²SCAN": -0.01, "LAK": -0.03, "HSE06": -0.03}, "Ga 2p, against β-Ga₂O₃": {"r²SCAN": -0.44, "LAK": -0.4, "HSE06": -0.42}, "Zn 2p, against ZnO": {"r²SCAN": -0.64, "LAK": -0.6, "HSE06": -0.57}}, "mean_seconds_for_one_hole_on_16_vCPUs,_with_the_last_two_starting_from_r²SCAN's_orbitals": {"the start in PBEsol": 288, "r²SCAN": 505, "LAK": 597, "HSE06": 2929}, "run_times": ["r²SCAN ground state, with core levels and field gradients, in VASP (168 atoms): 765 s on 16 vCPUs (Intel Xeon).", "single points with a core hole in r²SCAN, then LAK, then HSE06, in VASP, 14 runs (168 atoms): 2,870 to 5,520 s each on 16 vCPUs (AMD EPYC, Intel Xeon).", "LAK ground state, with core levels and field gradients, in VASP (168 atoms): 1,133 s on 16 vCPUs (AMD EPYC).", "HSE06 ground state, with core levels and field gradients, in VASP (168 atoms): 2,963 s on 16 vCPUs (Intel Xeon)."]}